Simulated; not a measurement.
{"formula": "W3Te2Se4", "space_group": "P-6m2", "property": "Seebeck coefficient against doping and temperature", "of": {"carriers": "electrons"}, "method": {"name": "Boltzmann equation at a constant relaxation time, on r²SCAN's bands with spin–orbit coupling and without rVV10", "program": "The DFT code and BoltzTraP2 26.3.1", "known_error": "In our tests on 18 doped crystals with gaps under 1 eV in r²SCAN, it missed 76 measured coefficients by 24 μV/K in the median, and nine in ten by under 100. Our checks add no k-points between the lines that a note describes, so a value can occasionally be off by several times what they show, above all where many bands cross near an edge, as in a supercell."}, "notes": ["Each mass is that of one parabolic band with as many electrons and the same conductivity or Seebeck coefficient. Those are of the electrons alone, and count the undoped crystal's own among them.", "While one sign of carrier conducts, the coefficient depends on how the relaxation time changes with energy, and not on its length. The second set of values has scattering in proportion to the density of states, which in doped crystals missed measurements by more, nearly always falling short, and sometimes had the wrong sign.", "The highest power factor is sought among the dopings of 10¹⁷ to 10²¹ per cm³ that give the coefficient the carriers' own sign, and leave the Fermi level within 0.5 eV of the gap.", "Doping only moves the Fermi level in the static crystal's bands, which is crude at 10²¹ per cm³. Phonon drag and polarons are left out, and whether the crystal can be so doped or so heated isn't calculated.", "The remaining notes are on the crystal's structure and ground state.", "Without spin–orbit coupling, a narrow gap in r²SCAN+rVV10 of a compound of Sb, Te, Hg or Tl can be too wide as well as too narrow.", "With spin–orbit coupling a gap in r²SCAN+rVV10 is usually too narrow, so it needn't be nearer the real one than the gap without."], "caution": "Some of these results are doubtful; see the notes after them.", "structure": {"cell": {"a": 3.373, "c": 20.91}, "sites": [["W", "1a", 0, 0, 0], ["W", "2h", "1/3", "2/3", 0.3295], ["Te", "2h", "1/3", "2/3", 0.0893], ["Se", "2g", 0, 0, 0.251], ["Se", "2g", 0, 0, 0.4079]], "relaxed_in": "r²SCAN+rVV10", "starting_structure": "a calculated one from the Alexandria database"}, "values": {"net_doping_per_cm3": [1e+18, 1e+19, 1e+20, 1e+21], "seebeck_coefficient_microvolt_per_K": {"300 K": [-527, -329, -139, -47], "600 K": [-511, -409, -219, -84], "900 K": [-251, -387, -274, -113]}, "seebeck_coefficient_with_scattering_by_density_of_states_microvolt_per_K": {"300 K": [-498, -302, -119, -6], "600 K": [-369, -363, -170, -18], "900 K": [-36, -255, -207, -40]}, "seebeck_coefficient_by_axis_microvolt_per_K": {"a": {"300 K": [-527, -329, -139, -45], "600 K": [-508, -406, -215, -81], "900 K": [-242, -381, -269, -110]}, "c": {"300 K": [-796, -619, -515, null], "600 K": [null, null, null, null], "900 K": [null, null, null, null]}}, "conductivity_over_relaxation_time_1e18_per_ohm_m_s": {"300 K": [0.053, 0.53, 5.3, 43], "600 K": [0.062, 0.51, 4.9, 40], "900 K": [0.32, 0.57, 4.4, 36]}, "conductivity_over_relaxation_time_by_axis_1e18_per_ohm_m_s": {"a": {"300 K": [0.08, 0.8, 7.9, 60], "600 K": [0.092, 0.75, 7.3, 56], "900 K": [0.48, 0.84, 6.5, 51]}, "c": {"300 K": [0.00016, 0.0016, 0.026, null], "600 K": [null, null, null, null], "900 K": [null, null, null, null]}}, "undoped_seebeck_coefficient_microvolt_per_K": {"300 K": -243, "600 K": -215, "900 K": -215}, "undoped_seebeck_coefficient_with_scattering_by_density_of_states_microvolt_per_K": {"300 K": 199, "600 K": 71, "900 K": 0}, "undoped_seebeck_coefficient_by_axis_microvolt_per_K": {"a": {"300 K": -242, "600 K": -210, "900 K": -206}, "c": {"300 K": -1186, "600 K": null, "900 K": null}}, "undoped_conductivity_over_relaxation_time_1e18_per_ohm_m_s": {"300 K": 7.2e-05, "600 K": 0.032, "900 K": 0.31}, "undoped_conductivity_over_relaxation_time_by_axis_1e18_per_ohm_m_s": {"a": {"300 K": 0.00011, "600 K": 0.048, "900 K": 0.46}, "c": {"300 K": 1.4e-07, "600 K": null, "900 K": null}}, "undoped_carriers_of_each_sign_per_cm3": {"300 K": 800000000000000.0, "600 K": 4e+17, "900 K": 4.6e+18}, "fermi_level_above_the_conduction_band_bottom_eV": {"300 K": [-0.1, -0.03, 0.05, 0.26], "600 K": [-0.24, -0.12, 0.01, 0.24], "900 K": [-0.29, -0.22, -0.05, 0.21]}, "conductivity_mass_in_electron_masses": {"300 K": [0.53, 0.53, 0.53, 0.66], "600 K": [0.56, 0.56, 0.57, 0.7], "900 K": [0.62, 0.62, 0.64, 0.78]}, "seebeck_mass_in_electron_masses": {"300 K": [1.3, 1.3, 1.2, 1.6], "600 K": [1.2, 1.2, 1.2, 1.5], "900 K": [1.3, 1.3, 1.3, 1.4]}, "highest_power_factor_over_relaxation_time_1e10_W_per_m_K2_s": {"300 K": 10, "600 K": 29, "900 K": 49}, "doping_at_that_power_factor_per_cm3": {"300 K": 8e+19, "600 K": 7e+20, "900 K": 6e+20}, "seebeck_coefficient_at_that_power_factor_microvolt_per_K": {"300 K": -157, "600 K": -102, "900 K": -146}, "gap_of_these_bands_eV": 0.55}, "ground_state": {"method": "r²SCAN+rVV10", "program": "dft", "energy_above_hull_meV_per_atom": 50, "magnetic_order": "none"}, "notes_on_the_results": {"notes": ["The undoped crystal's own electrons and holes change the coefficient by 10 μV/K or more up to 10¹⁸ per cm³ at 600 K and up to 10¹⁹ at 900 K, and the second set's often at heavier doping and lower temperature too. Those values hang on the gap, and on giving electrons and holes the same relaxation time. r²SCAN usually makes a gap too narrow. HSE06 gives these bands a gap of 0.77 eV.", "The bands have a gap of 0.55 eV, against a gap of 0.79 eV without spin–orbit coupling.", "The sums count the calculated bands' states within 1.2 eV of the band edges, with BoltzTraP2's limit on the Fermi function's argument (fd._FD_XMAX) set to 60. For the second set, our script finds the mean squared velocity at each energy in bins of 0.005 meV, on up to eight randomly shifted k-meshes.", "BoltzTraP2 interpolated the bands from 261 k-points that symmetry leaves distinct, and misses further points near the edges by about 3 meV. The crystal's lattice planes lie up to 20.9 Å apart, so each k-point near a band edge was put on a line of 16 across the zone, at right angles to those planes. As a check, the sums were repeated with lines of half as many, and with a Fourier series that is smoother from one line to the next, each time with other random shifts. That changes the given tables of Seebeck coefficients and conductivities by 4% or less, with a coefficient's size taken as at least 86 μV/K and at most 500. Any that it changes by over 5%, or doesn't give, is null, as is an axis's coefficient wherever its conductivity is. So is any mass or power factor that rests on one, or itself changes by over 10%, or whose best doping isn't settled.", "The undoped values hang on the gap, and the coefficient above all on the assumption that electrons and holes have the same relaxation time. At 300 and 600 K the two sets disagree even in its sign, so the bands alone don't settle it. At 300 K they hold only for a perfect crystal, since a real one's defects can outnumber so few carriers.", "The values without an axis are for grains of all orientations side by side. It can conduct under 5% as well along c as it does at best, so the coefficient there is of little use, and a few carriers of the other sign can set it."]}, "run_times": {"this_property": ["r²SCAN single point, 2 runs (9 atoms): 12 s (98 k-points) and 16 s (242 k-points) on 4 vCPUs (AMD EPYC).", "r²SCAN single point with band energies, 2 runs (9 atoms, 98 k-points): 12 s (bands at 6 k-points) and 16 s (bands at 39 k-points) on 4 vCPUs (AMD EPYC).", "r²SCAN+SOC single point with band energies, 3 runs (9 atoms, 98 k-points): from 14 s (bands at 17 k-points) to 24 s (bands at 65 k-points) on 16 vCPUs (AMD EPYC), summing to 55 s.", "r²SCAN+SOC single point with band energies (9 atoms, 98 k-points, bands at 185 k-points): 5.1 min on 4 vCPUs (Intel Xeon).", "BoltzTraP2, band interpolation and Boltzmann transport, 3 runs (9 atoms, 18 bands): from 11 s (145 irreducible k-points) to 28 s (261 irreducible k-points) on 4 vCPUs (AMD EPYC), summing to 66 s.", "Together these used 43 vCPU-minutes."]}}